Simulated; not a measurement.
{"formula": "Ti2SeS3", "space_group": "Pm", "property": "one free layer's structure and bands, and the energy to peel it off the crystal", "method": {"name": "r²SCAN+rVV10", "program": "dft", "known_error": "In our tests its exfoliation energies lay within the wide scatter of measurements for three crystals and 35% under the one measurement for a fourth, and of gapless layers only graphene has been compared, whose work function it put 0.3 eV too low."}, "notes": ["The layer is polar, so its work functions are for its lower face and then its upper one, by the heights in its structure.", "The layer's values leave out spin–orbit coupling.", "The shortest contact between the crystal's layers is Se–S.", "The layer was relaxed with about 14 Å of vacuum between its images, keeping its symmetry, and wasn't tested for distortions or unstable vibrations. Its cell is converged to about 0.3% by its stress, with any steps made between relaxations in fixed cells.", "The space group and the ground state are the bulk crystal's, as are the sizes of the errors in the later notes, though their warnings about the method hold for the layer too."], "caution": "The crystal's structure or ground state is in some doubt; see the notes after the results.", "values": {"exfoliation_energy_meV_per_Å2": 21.0, "exfoliation_energy_meV_per_atom": 72, "layer_band_gap_eV": 0.0, "layer_work_function_eV": [5.77, 5.75], "layer_step_in_vacuum_level_eV": 0.02, "layer_magnetic_order": "none", "layer_thickness_between_outermost_nuclei_Å": 2.97, "layer_strain_when_freed_percent": 0.0, "layer_spacing_in_the_crystal_Å": 5.86, "shortest_contact_between_layers_Å": 3.51}, "structure": {"free_layer": {"layer_group_in_its_standard_setting": "pm11", "cell": {"a": 3.441, "b": 5.964, "gamma": 90.0}, "columns": ["element", "x", "y", "height_Å"], "atoms": [["Ti", 0.5, 0.5879, -0.119], ["Ti", 0.0, 0.0818, -0.1], ["Se", 0.0, 0.4179, 1.486], ["S", 0.0, 0.7504, -1.486], ["S", 0.5, 0.2534, -1.471], ["S", 0.5, 0.919, 1.296]], "relaxed_in": "r²SCAN+rVV10"}, "bulk_crystal": {"cell": {"a": 5.964, "b": 3.441, "c": 5.858, "beta": 89.93}, "sites": [["Ti", "1a", 0, 0, 0], ["Ti", "1b", 0.493, 0.5, 0.004], ["Se", "1a", 0.6635, 0, 0.7318], ["S", "1a", 0.3299, 0, 0.2382], ["S", "1b", 0.1631, 0.5, 0.7607], ["S", "1b", 0.8285, 0.5, 0.2339]], "relaxed_in": "r²SCAN+rVV10", "starting_structure": "a calculated one from the Open Quantum Materials Database"}}, "ground_state": {"method": "r²SCAN+rVV10", "program": "dft", "energy_above_hull_meV_per_atom": 2, "magnetic_order": "none"}, "notes_on_the_results": {"notes": ["The layer's bands touch or nearly do, so in this method any gap is under 0.05 eV.", "The remaining notes are on the crystal's structure and ground state.", "The ground state's bands, in r²SCAN+rVV10, touch or overlap only slightly, and that functional can close a real gap."]}, "run_times": {"this_property": ["r²SCAN+rVV10 single point, 11 runs (6 atoms): from 14 s (160 k-points, spin-polarised, cell with vacuum) to 33 s (1,920 k-points) on 16 vCPUs (AMD EPYC), summing to 4.2 min.", "r²SCAN+rVV10 single point, 2 runs (6 atoms, 160 k-points, cell with vacuum): 21 to 24 s each on 4 vCPUs (AMD EPYC).", "r²SCAN+rVV10 relaxation in a fixed cell, 3 runs (6 atoms, 160 k-points, cell with vacuum): from 13 s to 15 s (both of those: 5 steps) on 16 vCPUs (AMD EPYC), summing to 41 s.", "r²SCAN+rVV10 single point with band energies, 2 runs (6 atoms, 160 k-points, cell with vacuum): 11 s (bands at 170 k-points) and 11 s (bands at 20 k-points) on 16 vCPUs (AMD EPYC).", "Together these used 86 vCPU-minutes."]}}